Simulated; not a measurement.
{"formula": "BaClF", "space_group": "P4/nmm", "property": "the elastic constants, and the bulk, shear and Young's moduli, in a hybrid", "method": {"name": "small strains in a hybrid, starting from the crystal as relaxed in r²SCAN0", "program": "dft", "run_in": "r²SCAN0", "as_run": ["The DFT code strained the relaxed crystal in r²SCAN0. Its stresses are corrected for a coarse k-mesh by runs of r²SCAN."], "in_general": "The crystal is strained slightly along each independent direction, in the hybrid that relaxed it and its own magnetic order. Each cell's atoms are relaxed on a coarse k-mesh, and r²SCAN's change of stress on a fine one corrects for that, except in a magnetic or correlated insulator, or where a strain nearly closes r²SCAN's gap. The moduli are Hill's means at 0 K. The DFT code relaxes the crystal and each strained cell's atoms, and gives the stresses. Our own scripts combine them and fit the constants."}, "notes": ["The DFT code strained the relaxed crystal in r²SCAN0. Its stresses are corrected for a coarse k-mesh by runs of r²SCAN."], "structure": {"origin_choice": 2, "cell": {"a": 4.394, "c": 7.219}, "sites": [["Ba", "2c", 0.25, 0.25, 0.2034], ["Cl", "2c", 0.25, 0.25, 0.6495], ["F", "2a", 0.75, 0.25, 0]], "relaxed_in": "r²SCAN0", "starting_structure": "a measured one from the Crystallography Open Database"}, "values": {"bulk_modulus_in_GPa": 48, "shear_modulus_in_GPa": 21, "Young's_modulus_in_GPa": 56}, "notes_on_the_results": {"notes": ["Elastic constants in GPa (atoms relaxed under strains of about 1%, x along a and y in the plane of a and b): C₁₁ = 79.5, C₁₂ = 26.2, C₁₃ = 38.0, C₃₃ = 66.8, C₄₄ = 21.7, C₆₆ = 25.2.", "A polycrystal, by Hill's mean: bulk modulus 47.8 GPa, shear modulus 21.5 GPa, Young's modulus 56.1 GPa, Poisson's ratio 0.30.", "Held at r²SCAN0's lattice and not its own, and with its atoms relaxed, r²SCAN gives a bulk modulus of 48.6 GPa and a shear modulus of 21.3 GPa."]}, "run_times": {"this_calculation": ["r²SCAN relaxation in a fixed cell for the elastic constants, 5 runs (6 atoms, 128 k-points): from 11 s (3 steps) to 25 s (5 steps) on 4 vCPUs, summing to 98 s.", "r²SCAN0 relaxation in a fixed cell for the elastic constants, 4 runs (6 atoms, 32 k-points, 3 steps): 25 to 53 s each on 16 vCPUs, summing to 2.4 min.", "r²SCAN single point for the elastic constants, 8 runs (6 atoms): from 3 s (32 k-points) to 5 s (128 k-points) on 4 vCPUs (AMD EPYC), summing to 29 s.", "Together these used 47 vCPU-minutes."]}}